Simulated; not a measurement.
{"material": "amorphous Ta₅₁Si₂₆Ti₂₃ oxide", "nominal_atomic_percent": {"O": 69.28, "Si": 7.99, "Ta": 15.67, "Ti": 7.07}, "how_its_cells_were_made": "The learned potential PET-MAD-S 1.6 cooled 6 melts of about 102 atoms (starting temperature 4000 to 4500 K) at 88 to 99 K/ps, with its pressure corrected to DFT's, to 45% of their starting temperature, and then to 300 K in a few ps. VASP, in r²SCAN+rVV10 without spin, then relaxed each glass's atoms and volume at 0 K. Springs kept the hot anions from pairing. So fast a quench leaves more disorder than a real glass has, and the composition may really crystallise or unmix.", "cells": 6, "density": {"method": "The volume that VASP's r²SCAN+rVV10 gave after the learned potential's quench.", "known_error": "It was 4% from the measured density (root mean square) in 45 oxide glasses and dense films.", "g_per_cm3": 5.53}, "thermal_conductivity": {"method": "Calculated by the harmonic theory of Allen and Feldman, in r²SCAN+rVV10 without spin, by our plane-wave PAW DFT code. That relaxed each cell's atoms again at its volume, to 0.003 eV/Å, and found its force constants by perturbation theory, at 500 eV and Γ. They were interpolated to 4×4×4 wavevectors, with the long-ranged forces of the Born charges. A mode's diffusivity sums its couplings to the others by the heat flux, and we gave that sum's delta function a Gaussian's standard deviation of 1.2 meV, which is four spacings of the lower half of the modes. The modes have Bose–Einstein statistics, and the structure is frozen at every temperature. Anharmonicity, the long free paths of sound waves, any electrons' heat and a film's interfaces are left out.", "known_error": "It usually reads low, and it failed its check on films. For about 55 bulk oxide glasses at room temperature, it gave a median 0.8 of the measured value, and 0.65 to 1.1 for eight in ten. About a quarter of those were measured as diffusivities, which we multiplied by our own heat capacities. For 19 oxide and nitride films the median was 0.8 too, but that range was 0.5 to 1.6, and it predicted the changes between one laboratory's films no better than assuming none. In–Zn and In–Ga–Zn oxides read 0.45 to 0.75, and no oxide of Hf or Zr could be checked. Other temperatures are nearly unchecked, and the cold values can be much lower still, as Si₃N₄'s was at 100 K.", "numerical_tests": "In tests on three to fourteen oxide cells each, other k-points, a higher cutoff or HSE06 moved the value at 300 K by under 2%. Twice the atoms moved Al₂O₃'s by 2%, and SiO₂'s by −1 ± 8%. VASP's force constants, with our own sum, agreed within 3% in two cells.", "cautions": ["Some of these results are doubtful; see the notes after them."], "at_300_k_w_per_m_k": 0.705, "its_standard_error_over_the_cells": 0.01, "by_cell_at_300_k_w_per_m_k": {"1": 0.669, "2": 0.707, "3": 0.662, "4": 0.743, "5": 0.741, "6": 0.708}, "thermal_diffusivity_at_300_k_mm2_per_s": 0.331, "by_temperature_w_per_m_k": {"100 K": 0.361, "150 K": 0.489, "200 K": 0.582, "250 K": 0.652, "300 K": 0.705, "400 K": 0.778, "500 K": 0.822, "600 K": 0.85}, "notes_on_the_results": {"cautions": ["In cells 1, 5 and 6, some interpolated modes away from Γ are imaginary, and are left out."]}}, "minimum_thermal_conductivity": {"method": "Cahill and Pohl's formula, for comparison, with the speeds of sound from Voigt's averages of VASP's r²SCAN+rVV10 elastic constants. For those a learned potential proposed how the ions follow a strain.", "known_error": "For about 75 oxides and nitrides, the value at 300 K was a median 1.0 times the measured one, and 0.7 to 1.6 for eight in ten. Such cells' Young's moduli average about a fifth under the measured ones, so the speeds are probably a tenth low.", "longitudinal_and_transverse_speeds_km_per_s": [4.41, 2.45], "at_300_k_w_per_m_k": 0.84, "at_high_temperature_w_per_m_k": 0.91}, "thermodynamics": {"method": "Our harmonic sums over the same r²SCAN+rVV10 modes of our DFT code, at constant volume.", "known_error": "They weren't checked against measurements. They leave out anharmonicity, expansion, the glass transition and the configurational entropy.", "heat_capacity_j_per_g_k": {"100 K": 0.156, "150 K": 0.235, "200 K": 0.298, "250 K": 0.347, "300 K": 0.385, "400 K": 0.438, "500 K": 0.471, "600 K": 0.492}, "vibrational_entropy_at_300_k_j_per_k_and_mole_of_atoms": 18.3, "zero_point_energy_mev_per_atom": 80.3}, "vibrations": {"method": "Our sums over the same harmonic r²SCAN+rVV10 modes and Allen–Feldman diffusivities of our DFT code, with the cells pooled. A participation ratio is 1 where all atoms share a mode's energy equally.", "known_error": "They weren't checked against measurements. In four cells of various glasses, VASP's wavenumbers agreed within about 5 cm⁻¹ (root mean square). So small a cell describes the lowest band poorly, and overstates a localised mode's participation ratio.", "columns": ["per cent of the modes", "their mean diffusivity in mm²/s", "per cent of the conductivity at 300 K", "their mean participation ratio at Γ", "per cent of the infrared intensity at Γ, by the Born charges of every cell"], "by_wavenumber_per_cm": {"0 to 100": [9.2, 0.568, 22.4, 0.24, 0.5], "100 to 200": [15.3, 0.387, 24.6, 0.38, 3.0], "200 to 300": [15.4, 0.328, 19.4, 0.41, 8.2], "300 to 400": [14.1, 0.283, 13.8, 0.38, 12.1], "400 to 500": [11.4, 0.201, 6.8, 0.29, 11.3], "500 to 600": [8.3, 0.179, 3.7, 0.22, 11.6], "600 to 700": [7.8, 0.211, 3.4, 0.21, 17.9], "700 to 800": [4.7, 0.309, 2.3, 0.2, 11.3], "800 to 900": [4.4, 0.339, 1.9, 0.2, 9.5], "900 to 1000": [4.5, 0.241, 1.1, 0.16, 7.3], "1000 to 1100": [3.9, 0.193, 0.5, 0.12, 5.5], "1100 to 1200": [1.1, 0.106, 0.1, 0.05, 1.7]}}, "dielectric_response": {"method": "Perturbation theory in r²SCAN+rVV10 by our DFT code, on a shifted 2×2×2 mesh, with the ions' part from the harmonic modes at Γ. One soft mode can dominate that part in a cell, so these are medians over every cell.", "known_error": "These weren't themselves checked against measurements. In 356 oxide cells both constants were a median 2% above those of a method in VASP, whose static constant erred by about 25% against measured oxides. That one was 1.6 to 1.8 times too high for five of nine films with much La or Zr, and only 0.4 to 0.6 of the four highest measured constants, those of Nb₂O₅, SrTa₂O₆, LaLuO₃ and a bismuth borate.", "electronic_dielectric_constant": 3.88, "static_dielectric_constant": 14.8, "mean_born_charges_e": {"O": -2.31, "Si": 3.93, "Ta": 5.94, "Ti": 4.84}}, "run_times": ["r²SCAN+rVV10 relaxation, perturbation theory with a field and Allen–Feldman sums in our DFT code, 6 runs (101 to 104 atoms): 531 to 627 s each on 16 vCPUs (AMD EPYC)."]}